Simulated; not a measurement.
{"material": "amorphous SiO₂/largely crystalline HfO₂ with an oxide layer of 75% Mg and 25% Pr", "family": "dipole layers between amorphous silica and largely crystalline hafnia", "design": {"dopant": "Mg", "codopant": "Pr", "share": 25}, "added_cations_1e14_per_cm2": {"Mg": 5.44, "Pr": 1.81}, "method": "Learned potentials made this structure. NEP89 quenched the two films, and PET-MAD relaxed them, and then, with every mass set to 25 u, melted the middle of the stack at 5000 K, held it at 3200 K for 4.5 ps, cooled it to 1400 K in 9 ps and then to 100 K, and relaxed it. r²SCAN in our DFT code at 500 eV (PAW, Γ point, dipole correction) then relaxed it for up to 12 steps, towards 0.12 eV/Å. Atoms tagged 0 stayed where the potentials put them, and those tagged 2 moved as one body. The undoped stacks' and crystalline oxides' values were calculated beforehand in our DFT code, with the same PAW files. A threshold shift is the vacuum step of a blank, which is the same stack with a layer of HfO₂, less this stack's. The learned potential is poor for open 4f shells, so it melted La in place of Pr, and only the DFT relaxation tells the two apart. There Pr is trivalent, with its 4f electrons held in the core, so their levels are left out of the gap.", "check_against_measurements": "This method missed its check: for six elements, differences between mean shifts were 0.32 V off, where 0.25 was allowed and predicting no change gives 0.44. That supports a large change's direction, and not its size. The other quantities are unchecked. No measured shift was compared for Pr.", "limits": "There is no silicon channel, gate metal or fixed charge, and the layer was put at the interface by hand. The potentials have no explicit long-range electrostatics. PET-MAD's energies favour large dipoles more than r²SCAN's do, so it probably exaggerates differences between layers. The slab's free faces can set its gap. The melt's height is fixed by an assumed volume for each oxide, which the added thickness mostly repeats.", "note": "This is one small glass. Its step scatters from glass to glass by 0.6 to 1.2 V, depending on the layer, so only the mean of many is a prediction. A state's shares are as our DFT code divides it among the atoms, and another division would give other shares.", "caution": "Some of these results are doubtful; see the notes after them.", "zero_of_the_shifts": "The blank only adds HfO₂ to HfO₂, which should shift nothing, yet its vacuum step lies 0.26 ± 0.05 V from that of the stack with no layer, for an unknown cause. So the zero of these shifts is unsure by about that much, and those from the blank were mostly more negative than the measured ones.", "threshold_shift_of_all_cells_V": {"mean": -0.412, "standard_error": 0.072, "cells": 128, "mean_from_the_stack_with_no_layer": -0.147}, "r2SCAN": {"vacuum_step_hafnia_less_silica_eV": -0.368, "slab_gap_eV": 3.783, "highest_filled_state_shares": {"O": 0.95, "Si": 0.0, "Hf": 0.05, "Pr": 0.0, "Mg": 0.0}, "lowest_empty_state_shares": {"O": 0.45, "Si": 0.01, "Hf": 0.29, "Pr": 0.23, "Mg": 0.01}, "threshold_shift_V": -1.334, "largest_force_left_eV_per_angstrom": 0.093, "dopants": {"Mg": {"effective_coordination_number": 4.21, "oxygen_bond_angstrom": 1.999, "share_of_its_oxygens_on_Si": 0.59, "share_of_its_oxygens_on_Hf": 0.36}, "Pr": {"effective_coordination_number": 4.74, "oxygen_bond_angstrom": 2.395, "share_of_its_oxygens_on_Si": 0.56, "share_of_its_oxygens_on_Hf": 0.33}}, "Si_O_Si_bridges": 42, "oxygens_on_one_Si": 12, "O_O_bonds": 0}, "structure_from_the_learned_potentials": {"cell_angstrom": [10.5, 10.5, 28.0], "elements": "O O O O O Si Si Si Si O Si Si O O O O O O O O Si Si O O Si Si O O O O Si O O Si Si O O Si O O Si Si Si Si O Si O O O O O O Si Si O O O Si O O O O O Si O O O O O Si O O Hf O Hf Hf Hf Hf O O O O O O O O O O O Hf O O O O O O O O O O O O O O Hf Hf Hf O O O O O Hf Hf Hf O O O O O Hf Hf Hf Hf Hf Hf O Hf O Hf Hf O O O O O Hf Hf O O Hf O O O Pr O Pr O Mg Mg Mg O O Mg Mg Mg O O O O O", "tags": "01101001111001001110010101100011110000111111101110000111000000000011100122111121112121122122212112121221121221212121121212212222112211112122211211111111111111111", "positions_angstrom": [[1.5, 6.109, 8.421], [7.997, 0.413, 11.778], [7.939, 5.847, 10.176], [9.453, 1.032, 5.094], [8.232, 3.215, 10.107], [4.208, 8.184, 6.1], [9.647, 2.476, 5.889], [8.836, 6.988, 10.902], [9.585, 7.38, 13.962], [3.544, 9.226, 10.13], [8.317, 4.499, 9.228], [3.072, 6.487, 8.288], [7.533, 4.379, 7.791], [9.127, 6.684, 12.496], [8.498, 3.562, 5.476], [2.8, 2.696, 7.414], [2.19, 1.446, 9.738], [3.156, 2.831, 11.953], [5.051, 7.648, 11.84], [9.347, 2.106, 7.452], [7.524, 4.675, 6.204], [2.19, 0.347, 13.766], [7.769, 8.031, 7.533], [0.521, 2.458, 11.692], [6.704, 9.218, 7.563], [10.464, 6.348, 8.594], [2.034, 3.638, 14.234], [3.265, 4.152, 5.329], [8.193, 6.123, 5.82], [9.105, 8.671, 5.293], [1.97, 1.922, 11.312], [6.362, 10.091, 13.592], [9.146, 0.341, 9.574], [6.385, 0.606, 12.339], [9.963, 10.041, 5.606], [0.976, 9.902, 5.086], [5.645, 8.907, 6.378], [2.952, 1.328, 8.278], [5.446, 0.233, 11.045], [10.353, 9.645, 11.469], [3.354, 2.945, 13.606], [3.802, 7.747, 10.926], [8.918, 9.882, 10.892], [2.085, 7.845, 13.46], [3.384, 1.373, 14.145], [2.338, 2.895, 5.857], [8.106, 8.458, 10.8], [3.621, 6.625, 9.802], [4.503, 3.892, 14.206], [3.351, 7.867, 7.453], [0.69, 3.065, 5.725], [9.98, 10.101, 7.228], [4.397, 5.188, 5.967], [4.875, 10.156, 9.681], [5.884, 9.136, 8.965], [2.193, 0.431, 12.087], [5.934, 4.643, 5.764], [2.359, 10.478, 5.701], [3.961, 5.355, 7.536], [3.424, 9.337, 5.28], [2.252, 0.192, 7.334], [2.692, 1.472, 5.107], [4.458, 0.77, 8.542], [8.807, 7.499, 6.426], [10.143, 7.243, 7.289], [4.354, 6.725, 5.352], [10.21, 7.126, 10.009], [9.81, 4.896, 8.662], [6.232, 2.126, 12.688], [9.003, 0.622, 8.009], [7.481, 0.161, 7.58], [2.386, 7.842, 11.841], [3.942, 5.09, 22.485], [5.092, 3.339, 22.91], [8.272, 8.73, 18.771], [0.434, 3.113, 17.156], [0.291, 6.902, 17.36], [0.269, 10.367, 17.679], [10.342, 3.349, 22.914], [1.618, 10.254, 19.212], [4.062, 6.811, 18.809], [1.477, 3.382, 19.123], [2.65, 3.347, 22.86], [9.495, 10.222, 19.106], [5.413, 5.091, 21.096], [9.723, 6.43, 15.319], [5.134, 7.252, 15.457], [5.412, 8.592, 21.093], [10.339, 10.348, 22.909], [5.711, 3.484, 17.405], [7.897, 10.346, 22.859], [7.939, 8.596, 20.902], [5.413, 1.594, 21.091], [1.833, 1.536, 17.262], [2.647, 10.344, 22.856], [7.04, 3.118, 15.858], [2.711, 9.291, 14.089], [2.691, 1.599, 20.901], [4.08, 10.367, 19.139], [2.69, 8.598, 20.897], [4.98, 1.59, 17.293], [5.089, 10.343, 22.906], [5.087, 6.841, 22.908], [9.771, 1.443, 16.928], [5.589, 6.96, 17.379], [1.278, 10.349, 21.383], [3.064, 1.646, 18.828], [7.94, 5.095, 20.904], [10.338, 6.845, 22.91], [7.073, 5.488, 17.065], [7.895, 6.849, 22.859], [4.406, 5.039, 16.999], [6.531, 3.343, 21.384], [5.582, 10.269, 17.815], [1.281, 3.349, 21.385], [10.164, 3.644, 15.403], [6.793, 6.887, 19.222], [7.942, 1.598, 20.903], [6.809, 10.22, 19.288], [7.899, 3.346, 22.861], [2.901, 5.073, 18.689], [3.94, 8.592, 22.482], [9.19, 8.596, 22.487], [8.08, 5.28, 18.879], [6.527, 6.843, 21.385], [9.193, 5.095, 22.488], [2.646, 6.848, 22.852], [3.945, 1.592, 22.485], [1.509, 6.835, 19.144], [8.433, 4.658, 15.625], [6.528, 10.344, 21.384], [0.162, 8.598, 21.097], [9.528, 4.578, 17.665], [6.82, 3.636, 19.049], [6.882, 8.701, 17.214], [9.748, 8.719, 17.053], [9.194, 1.598, 22.488], [2.909, 8.561, 18.819], [0.163, 1.602, 21.097], [2.691, 5.093, 20.899], [1.276, 6.847, 21.381], [9.364, 6.923, 18.791], [4.067, 3.391, 18.882], [0.161, 5.097, 21.095], [6.431, 7.604, 13.655], [2.72, 6.766, 14.422], [8.692, 0.5, 14.677], [1.681, 5.164, 17.001], [1.602, 9.513, 10.859], [8.959, 2.286, 11.556], [6.382, 3.537, 13.912], [0.531, 8.002, 13.657], [7.359, 5.261, 14.111], [0.322, 2.767, 13.776], [3.097, 5.022, 15.307], [3.372, 8.203, 15.7], [8.939, 2.27, 13.509], [1.77, 8.384, 17.063], [8.556, 8.579, 14.213], [0.755, 0.736, 14.343], [4.308, 8.79, 17.275]]}, "structure_after_r2SCAN": {"cell_angstrom": [10.5, 10.5, 28.0], "elements": "O O O O O Si Si Si Si O Si Si O O O O O O O O Si Si O O Si Si O O O O Si O O Si Si O O Si O O Si Si Si Si O Si O O O O O O Si Si O O O Si O O O O O Si O O O O O Si O O Hf O Hf Hf Hf Hf O O O O O O O O O O O Hf O O O O O O O O O O O O O O Hf Hf Hf O O O O O Hf Hf Hf O O O O O Hf Hf Hf Hf Hf Hf O Hf O Hf Hf O O O O O Hf Hf O O Hf O O O Pr O Pr O Mg Mg Mg O O Mg Mg Mg O O O O O", "tags": "01101001111001001110010101100011110000111111101110000111000000000011100122111121112121122122212112121221121221212121121212212222112211112122211211111111111111111", "positions_angstrom": [[1.5, 6.109, 8.421], [8.058, 0.51, 11.821], [7.936, 5.956, 10.13], [9.453, 1.032, 5.094], [8.173, 3.307, 10.137], [4.208, 8.184, 6.1], [9.647, 2.476, 5.889], [8.855, 7.087, 10.85], [9.615, 7.56, 13.846], [3.553, 9.283, 10.084], [8.292, 4.567, 9.235], [3.072, 6.487, 8.288], [7.533, 4.379, 7.791], [9.214, 6.779, 12.42], [8.498, 3.562, 5.476], [2.8, 2.696, 7.414], [2.139, 1.478, 9.69], [3.148, 2.969, 11.816], [5.023, 7.729, 11.785], [9.347, 2.106, 7.452], [7.524, 4.675, 6.204], [2.207, 0.52, 13.661], [7.769, 8.031, 7.533], [0.492, 2.594, 11.619], [6.704, 9.218, 7.563], [10.47, 6.366, 8.595], [2.078, 3.803, 14.093], [3.265, 4.152, 5.329], [8.193, 6.123, 5.82], [9.105, 8.671, 5.293], [1.938, 2.055, 11.234], [6.363, 10.251, 13.596], [9.132, 0.399, 9.574], [6.41, 0.714, 12.314], [9.963, 10.041, 5.606], [0.976, 9.902, 5.086], [5.645, 8.907, 6.378], [2.952, 1.328, 8.278], [5.524, 0.24, 11.013], [10.393, 9.71, 11.43], [3.393, 3.107, 13.467], [3.772, 7.808, 10.881], [8.942, 9.969, 10.911], [2.104, 8.018, 13.36], [3.408, 1.54, 14.03], [2.338, 2.895, 5.857], [8.11, 8.553, 10.799], [3.616, 6.647, 9.795], [4.553, 4.053, 14.036], [3.351, 7.867, 7.453], [0.69, 3.065, 5.725], [9.98, 10.101, 7.228], [4.397, 5.188, 5.967], [4.908, 10.172, 9.672], [5.89, 9.125, 8.959], [2.178, 0.58, 11.999], [5.934, 4.643, 5.764], [2.359, 10.478, 5.701], [3.961, 5.355, 7.536], [3.424, 9.337, 5.28], [2.252, 0.192, 7.334], [2.692, 1.472, 5.107], [4.458, 0.77, 8.542], [8.807, 7.499, 6.426], [10.143, 7.243, 7.289], [4.354, 6.725, 5.352], [10.219, 7.213, 9.959], [9.799, 4.925, 8.688], [6.221, 2.249, 12.534], [9.003, 0.622, 8.009], [7.481, 0.161, 7.58], [2.343, 7.942, 11.743], [4.042, 5.481, 22.229], [5.192, 3.73, 22.654], [8.359, 9.106, 18.497], [0.491, 3.471, 16.957], [0.402, 7.329, 17.035], [0.391, 10.741, 17.408], [10.442, 3.74, 22.658], [1.736, 10.645, 18.958], [4.142, 7.174, 18.587], [1.553, 3.775, 18.88], [2.75, 3.738, 22.604], [9.622, 10.553, 18.837], [5.513, 5.482, 20.84], [9.703, 6.682, 15.236], [5.221, 7.536, 15.268], [5.512, 8.983, 20.837], [10.439, 10.739, 22.652], [5.715, 3.858, 17.24], [7.997, 10.738, 22.603], [8.039, 8.987, 20.646], [5.513, 1.985, 20.835], [1.902, 1.902, 17.035], [2.747, 10.735, 22.6], [7.037, 3.342, 15.736], [2.749, 9.473, 13.918], [2.791, 1.99, 20.645], [4.196, 10.716, 18.922], [2.79, 8.989, 20.64], [4.952, 1.967, 17.119], [5.189, 10.734, 22.65], [5.187, 7.232, 22.652], [9.837, 1.746, 16.61], [5.668, 7.315, 17.19], [1.378, 10.74, 21.127], [3.169, 1.994, 18.58], [8.04, 5.486, 20.648], [10.438, 7.236, 22.654], [7.09, 5.783, 16.842], [7.995, 7.24, 22.603], [4.402, 5.391, 16.783], [6.631, 3.734, 21.128], [5.655, 10.65, 17.573], [1.381, 3.74, 21.129], [10.281, 4.048, 15.207], [6.891, 7.296, 18.966], [8.042, 1.989, 20.647], [6.915, 10.596, 19.016], [7.999, 3.737, 22.604], [2.935, 5.448, 18.463], [4.04, 8.983, 22.226], [9.29, 8.987, 22.231], [8.134, 5.622, 18.635], [6.627, 7.234, 21.128], [9.293, 5.486, 22.232], [2.746, 7.239, 22.596], [4.045, 1.984, 22.228], [1.581, 7.244, 18.884], [8.445, 4.808, 15.45], [6.628, 10.735, 21.128], [0.262, 8.989, 20.841], [9.426, 4.608, 17.531], [6.832, 4.021, 18.865], [6.978, 9.099, 16.94], [9.835, 9.162, 16.677], [9.294, 1.989, 22.232], [3.004, 8.94, 18.586], [0.263, 1.992, 20.841], [2.791, 5.484, 20.643], [1.376, 7.238, 21.124], [9.427, 7.25, 18.368], [4.116, 3.78, 18.694], [0.261, 5.488, 20.839], [6.503, 7.728, 13.487], [2.784, 6.972, 14.315], [8.774, 0.588, 14.658], [1.666, 5.521, 16.782], [1.623, 9.666, 10.747], [8.916, 2.423, 11.594], [6.448, 3.665, 13.749], [0.568, 8.19, 13.636], [7.38, 5.444, 13.938], [0.318, 2.977, 13.688], [3.136, 5.227, 15.121], [3.502, 8.481, 15.496], [8.889, 2.529, 13.534], [1.874, 8.781, 16.805], [8.58, 8.761, 13.978], [0.772, 0.881, 14.253], [4.414, 9.137, 17.055]]}, "notes_on_the_results": {"known_limit": "Where our DFT code holds a lanthanide's 4f shell in the core, it uses pslibrary's PAW files with an added f projector. That projector was set by agreement with VASP, so a repeat in VASP isn't wholly independent. "}, "run_times": ["melt and quench of 2 cells with the learned potential PET-MAD, 64 runs (161 atoms): 2,188 to 4,863 s each on 4 vCPUs (AMD EPYC, Intel Xeon).", "r²SCAN relaxation in our DFT code, 128 runs (161 atoms): 121 to 919 s each on 16 vCPUs (AMD EPYC, Intel Xeon).", "HSE06 single point in our DFT code, 4 runs (161 atoms): 596 to 662 s each on 16 vCPUs (AMD EPYC)."]}